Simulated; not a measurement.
{"formula": "Pd2Cu5Al", "space_group": "Pbam", "property": "Bader charges", "method": {"name": "r²SCAN, with Bader's analysis of the density", "program": "our DFT code", "known_error": "In our tests on over 100 crystals, our DFT code's and VASP's mean charges of an element differed by 0.01 e in the median, and by about 0.3 e at most, in perchlorates, where our DFT code's match a calculation with all the electrons."}, "notes": ["Sites are numbered by element in the order of the structure's list, and are given only where an element's atoms differ by 0.05 e or more.", "A Bader charge is not an oxidation state: in a salt it's usually smaller, and in an alloy it also counts how the atoms share the space.", "Our own script averages the atoms' charges, and gives any maximum of the density on a bond between two like atoms of a non-metal or metalloid to those atoms.", "Electrons between the atoms, as in an electride, count as an atom's unless the density has a maximum there."], "structure": {"cell": {"a": 5.255, "b": 10.485, "c": 3.661}, "sites": [["Pd", "4g", 0.2287, 0.3806, 0], ["Cu", "2b", 0, 0, 0.5], ["Cu", "4g", 0.2278, 0.1306, 0], ["Cu", "4h", 0.0211, 0.7511, 0.5], ["Al", "2d", 0, 0.5, 0.5]], "relaxed_in": "r²SCAN", "starting_structure": "a calculated one from the Alexandria database"}, "values": {"mean_charges_e": {"Pd": -0.88, "Cu": -0.01, "Al": 1.82}, "charges_of_unlike_sites_e": {"Cu1": -0.07, "Cu2": -0.01, "Cu3": 0.02}, "mean_basin_volumes_Å3": {"Pd": 17.4, "Cu": 11.9, "Al": 6.5}}, "ground_state": {"method": "r²SCAN", "program": "our DFT code", "energy_above_hull_meV_per_atom": 35, "magnetic_order": "none"}, "run_times": {"this_property": ["Our DFT code, r²SCAN single point with Bader charges (16 atoms, 420 k-points): 44 s on 16 vCPUs (Intel Xeon)."]}}